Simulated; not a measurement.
{"formula": "AgNbO3", "space_group": "Pbcm", "property": "an insulator's quasiparticle gap, as photoemission measures it", "method": {"name": "G₀W₀, starting from the crystal as relaxed in r²SCAN", "program": "dft", "settings": {"start": "r²SCAN"}, "as_run": ["G₀W₀ from r²SCAN, by the DFT code, on the structure that r²SCAN relaxed in the DFT code, with the screening's full dependence on frequency and without spin–orbit coupling or phonons."], "by_quantity": ["band gap, least direct gap: G₀W₀ from r²SCAN"], "in_general": "One step of many-body perturbation theory corrects a starting functional's band edges for screened exchange and correlation. Excitons, phonons and spin–orbit coupling, which usually lower absorption edges, are left out. Started from r²SCAN it averaged 0.1 eV above 24 simple solids' measured gaps, and started from HSE06 0.3, scattering by 0.2. Those tests extrapolated the basis, where this calculation takes the DFT code's correction for it, and their errors needn't hold where compact d or f levels form a band edge. The DFT code calculates the quasiparticle levels. Our own scripts extrapolate them in k-points, apply the DFT code's correction for the incomplete basis, interpolate the corrections onto the crystal's denser bands, and for heavy atoms may estimate spin–orbit coupling from its effect in r²SCAN."}, "notes": ["G₀W₀ from r²SCAN, by the DFT code, on the structure that r²SCAN relaxed in the DFT code, with the screening's full dependence on frequency and without spin–orbit coupling or phonons."], "caution": "Some of these results are doubtful; see the notes after them.", "values": {"band_gap_by_G₀W₀_from_r²SCAN_in_eV": 3.55, "least_direct_gap_by_G₀W₀_from_r²SCAN_in_eV": 3.6, "excess_of_the_least_direct_gap_over_the_band_gap_by_G₀W₀_from_r²SCAN_in_eV": 0.04}, "structure": {"cell": {"a": 5.575, "b": 5.639, "c": 15.579}, "sites": [["Ag", "4c", 0.2414, 0.25, 0], ["Ag", "4d", 0.2377, 0.2201, 0.25], ["Nb", "8e", 0.2565, 0.7182, 0.125], ["O", "4c", 0.8088, 0.25, 0], ["O", "4d", 0.3052, 0.7714, 0.25], ["O", "8e", 0.0415, 0.034, 0.6398], ["O", "8e", 0.461, 0.0413, 0.1102]], "relaxed_in": "r²SCAN", "starting_structure": "a measured one from the Crystallography Open Database"}, "notes_on_the_results": {"notes": ["Band gap by G₀W₀: 3.55 eV, indirect, from Γ to the zone-boundary point k = (0.5, 0.5, 0). The least direct gap is 3.60 eV, at Γ. Other k-points, in another valley or along a flat band, lie so near an edge in energy that whether the gap is direct is too close to tell. Taken at face value, the valence band is 0.04 eV lower at a point near k = (0, 0.25, 0) than at Γ, and the conduction band is 0.02 eV higher at a point near k = (0.32, 0.32, 0) than at the zone-boundary point k = (0.5, 0.5, 0). In r²SCAN the valence-band top lies elsewhere, at a point near k = (0.45, 0.15, 0). G₀W₀ puts the band there 0.06 eV below its own top. Here k is in the reciprocal axes of the conventional cell.", "In r²SCAN, G₀W₀'s two edge states lie 2.23 eV apart. With bare exact exchange in place of r²SCAN's exchange and correlation they would lie 12.8 eV apart, so screening takes back 9.3 eV. The quasiparticles' weights Z are 0.74 at the top and 0.78 at the bottom.", "Convergence: 16 k-points, with the screening and the empty bands cut off at 100 eV, give an unconverged 3.24 eV between the final edge states. Extrapolating the mesh, from 4 and 16 points, changes that by 0.00 eV. The DFT code's own correction for the incomplete basis, taken from two further runs on that finer mesh, one without it and one with it and with the program's own choice of bands and screening cutoff, changes those states' separation by +0.31 eV. The numerical error is about ±0.25 eV, mostly from the basis. That error's share from the basis isn't measured for this crystal, but is taken as 40% of the correction, and at least 0.25 eV.", "The compact d levels of Ag converge very slowly with the basis in GW, so where they form a band edge, the gap rests on the DFT code's correction for that basis, and may be off by a few tenths of an eV. Spin–orbit coupling narrows r²SCAN's gap by 0.04 eV."], "on_the_method": {"caveats": ["The compact d levels of Ag converge very slowly with the basis in GW, so where they form a band edge, the gap rests on the DFT code's correction for that basis, and may be off by a few tenths of an eV.", "The numerical error is about ±0.25 eV, mostly from the basis. That error's share from the basis isn't measured for this crystal, but is taken as 40% of the correction, and at least 0.25 eV."], "uncertainty_of_the_calculation": {"band gap": "0.25 eV"}}}, "run_times": {"this_calculation": ["G₀W₀@r²SCAN quasiparticle energies with their ground state (40 atoms, 4 k-points, 1,312 bands, 100 eV screening cutoff): 26 s on 16 vCPUs (AMD EPYC).", "G₀W₀@r²SCAN quasiparticle energies with their ground state (40 atoms, 16 k-points, 1,312 bands, 100 eV screening cutoff): 2.2 min on 60 vCPUs (AMD EPYC).", "G₀W₀@r²SCAN quasiparticle energies without the basis correction, with their ground state (40 atoms, 16 k-points, 1,312 bands, 100 eV screening cutoff): 1.8 min on 16 vCPUs (Intel Xeon).", "G₀W₀@r²SCAN quasiparticle energies with the basis correction, with their ground state (40 atoms, 16 k-points, 929 bands, 100 eV screening cutoff): 2.2 min on 16 vCPUs (Intel Xeon).", "r²SCAN single point with band energies, 2 runs (40 atoms, 18 k-points): 24 s (bands at 5 k-points) and 29 s (bands at 6 k-points) on 4 vCPUs (AMD EPYC).", "r²SCAN+SOC single point with band energies (40 atoms, 18 k-points, with a search for the band edges over many further k-points): 55 s on 16 vCPUs (AMD EPYC).", "Together these used 3.7 vCPU-hours."]}}